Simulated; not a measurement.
{"material": "amorphous SiO₂/largely crystalline HfO₂ with an oxide layer of 50% Ga and 50% In, at 10.9×10¹⁴ cations/cm²", "family": "thinner and thicker dipole layers between amorphous silica and largely crystalline hafnia", "design": {"dopant": "In", "codopant": "Ga", "share": 50, "cations": 12}, "added_cations_1e14_per_cm2": {"Ga": 5.44, "In": 5.44}, "method": "Learned potentials made this structure. NEP89 quenched the two films, and PET-MAD relaxed them, and then, with every mass set to 25 u, melted the middle of the stack at 5000 K, held it at 3200 K for 4.5 ps, cooled it to 1400 K in 9 ps and then to 100 K, and relaxed it. r²SCAN at 500 eV (PAW, Γ point, dipole correction) then relaxed it for up to 12 steps, towards 0.12 eV/Å. Atoms tagged 0 stayed where the potentials put them, and those tagged 2 moved as one body. The undoped stacks' and crystalline oxides' values were calculated beforehand in the DFT code, with the same PAW files. A threshold shift is the vacuum step of a blank, which is the same stack with a layer of HfO₂, less this stack's. The blank's layer has as many cations as this one. What HSE06 adds to the blank is taken from a blank with eight. No cell was tested for whether bonds still join the silica to the hafnia.", "check_against_measurements": "At this dose the method failed its check. With La, Al and Y, mean shifts from the blank were 0.37 V off, where predicting no shift gives 0.29, though the three came out in the measured order. From the stack with no layer, which wasn't the check's zero, they were 0.20 V off. The measured values were interpolated or scaled from other doses, and the other elements and quantities are unchecked at this one. No measured shift was compared for Ga. No measured shift was compared for In.", "limits": "There is no silicon channel, gate metal or fixed charge, and the layer was put at the interface by hand. The potentials have no explicit long-range electrostatics. PET-MAD's energies favour large dipoles more than r²SCAN's do, so it probably exaggerates differences between layers. The slab's free faces can set its gap. The melt's height is fixed by an assumed volume for each oxide, which the added thickness mostly repeats.", "note": "This is one small glass. Its step scatters from glass to glass by 0.6 to 1.2 V, depending on the layer, so only the mean of many is a prediction. A state's shares are as the DFT code divides it among the atoms, and another division would give other shares.", "zero_of_the_shifts": "The blank only adds HfO₂ to HfO₂, which should shift nothing, yet its vacuum step lies 0.41 ± 0.05 V from that of the stack with no layer, for an unknown cause. So the zero of these shifts is unsure by about that much, and those from the blank were mostly more negative than the measured ones. This layer's mean shift is negative from the blank and positive from the stack with no layer, so the calculation doesn't show which way it moves a threshold.", "threshold_shift_of_all_cells_V": {"mean": -0.045, "standard_error": 0.074, "cells": 126, "mean_from_the_stack_with_no_layer": 0.359}, "r2SCAN": {"vacuum_step_hafnia_less_silica_eV": -0.959, "slab_gap_eV": 2.543, "highest_filled_state_shares": {"O": 0.96, "Si": 0.0, "Hf": 0.04, "Ga": 0.0, "In": 0.0}, "lowest_empty_state_shares": {"O": 0.55, "Si": 0.02, "Hf": 0.04, "Ga": 0.09, "In": 0.3}, "threshold_shift_V": -0.797, "largest_force_left_eV_per_angstrom": 0.107, "dopants": {"Ga": {"effective_coordination_number": 4.03, "oxygen_bond_angstrom": 1.862, "share_of_its_oxygens_on_Si": 0.29, "share_of_its_oxygens_on_Hf": 0.58}, "In": {"effective_coordination_number": 4.39, "oxygen_bond_angstrom": 2.117, "share_of_its_oxygens_on_Si": 0.32, "share_of_its_oxygens_on_Hf": 0.48}}, "Si_O_Si_bridges": 42, "oxygens_on_one_Si": 13, "O_O_bonds": 0}, "structure_from_the_learned_potentials": {"cell_angstrom": [10.5, 10.5, 30.0], "elements": "O O O O O O O O O Si O O Si Si O Si Si Si O O O O O O O Si O O O O O Si O O O O O O O O O O Si Si Si O Si O O O Si O O O Si Si O O Si Si Si O Si O Si Si O O Si O Si Si O Hf O O Hf Hf Hf O O Hf Hf O O O O Hf O O O O Hf Hf Hf Hf Hf O O O O Hf Hf O O O Hf O Hf O O O Hf Hf O O Hf O O Hf O Hf O O O Hf Hf O O O O O O Hf O O O O O O O O O O Ga O In O Ga O In Ga O O O Ga O O In O Ga O Ga O O O O O In O O In O In", "tags": "011011101101010001010010001001110010000111001101111111010001000001001111211122121221111211221111112221122222122211212222221212211111221222121111111111111111111111111111111111", "positions_angstrom": [[2.528, 2.356, 7.823], [1.621, 7.288, 11.042], [9.162, 10.486, 10.796], [9.384, 2.866, 5.55], [0.898, 4.626, 11.99], [0.306, 2.315, 12.676], [9.928, 10.312, 13.328], [5.701, 1.542, 8.208], [4.172, 1.675, 10.332], [2.043, 8.304, 9.877], [9.777, 0.232, 5.82], [9.565, 7.963, 10.256], [1.121, 2.605, 8.597], [8.637, 10.323, 12.317], [4.651, 5.591, 5.281], [5.046, 5.304, 8.435], [5.757, 1.38, 6.596], [9.911, 9.468, 9.786], [10.267, 6.33, 7.636], [7.88, 8.894, 12.517], [6.161, 8.542, 7.938], [0.676, 4.146, 8.441], [6.769, 6.886, 13.927], [8.3, 8.687, 6.269], [2.06, 7.514, 8.421], [2.782, 2.344, 6.205], [2.366, 0.626, 12.152], [6.246, 7.569, 5.495], [6.214, 5.723, 7.403], [8.744, 6.418, 12.231], [1.004, 9.561, 9.81], [8.713, 6.667, 10.57], [2.756, 3.814, 5.517], [6.211, 10.37, 6.121], [6.725, 2.131, 10.536], [10.495, 1.789, 7.756], [9.468, 9.701, 8.275], [2.093, 6.323, 6.112], [4.251, 1.66, 5.982], [3.422, 9.105, 10.147], [1.223, 2.444, 10.2], [7.296, 6.863, 9.86], [6.706, 8.83, 6.441], [8.045, 3.649, 6.137], [4.508, 9.103, 11.341], [5.21, 2.271, 12.69], [3.29, 5.213, 6.099], [9.738, 4.187, 14.792], [7.614, 0.996, 12.731], [4.847, 6.652, 9.325], [3.818, 1.421, 11.923], [5.358, 3.97, 9.311], [5.889, 8.889, 10.513], [2.918, 1.804, 17.593], [1.117, 7.121, 7.15], [6.786, 2.277, 12.148], [1.428, 1.684, 5.556], [7.371, 4.934, 5.309], [9.78, 4.975, 8.402], [1.39, 3.049, 11.702], [6.162, 5.963, 5.798], [6.855, 2.518, 6.16], [9.676, 9.382, 6.704], [8.59, 4.231, 7.577], [10.389, 1.69, 6.124], [6.045, 7.772, 9.36], [3.717, 4.89, 7.629], [0.492, 8.458, 6.459], [8.123, 7.537, 13.383], [9.321, 5.297, 9.938], [5.44, 2.353, 9.57], [3.553, 2.98, 18.522], [3.553, 9.029, 24.719], [3.083, 6.257, 18.87], [7.59, 2.938, 17.289], [6.94, 0.071, 21.13], [1.804, 2.628, 24.289], [1.805, 7.877, 24.287], [0.379, 4.413, 19.133], [7.056, 6.588, 24.656], [6.565, 2.828, 20.254], [3.554, 5.213, 23.189], [5.305, 7.876, 24.288], [1.095, 6.289, 18.89], [8.489, 0.095, 18.804], [0.61, 1.254, 15.351], [8.835, 5.013, 19.018], [0.058, 10.463, 23.188], [0.732, 2.643, 19.892], [0.203, 3.906, 17.134], [0.052, 3.779, 24.713], [5.303, 9.343, 22.9], [1.661, 1.102, 20.582], [5.416, 1.291, 20.586], [6.96, 4.172, 18.95], [7.129, 0.057, 17.371], [2.378, 8.065, 16.046], [7.43, 8.001, 20.599], [0.055, 6.589, 24.655], [3.556, 1.339, 24.662], [1.805, 4.092, 22.897], [5.657, 6.915, 20.578], [3.62, 9.815, 18.726], [8.807, 9.347, 22.896], [1.807, 1.366, 22.707], [8.808, 6.618, 22.701], [8.804, 2.626, 24.282], [0.055, 9.03, 24.713], [8.679, 9.755, 20.505], [7.052, 3.777, 24.708], [5.301, 1.364, 22.701], [7.056, 1.337, 24.652], [8.88, 6.424, 20.57], [10.069, 9.536, 15.319], [5.304, 6.615, 22.704], [9.827, 8.129, 19.825], [5.303, 2.627, 24.282], [8.804, 4.096, 22.894], [8.81, 1.367, 22.7], [0.054, 5.212, 23.187], [1.807, 6.614, 22.704], [7.055, 10.461, 23.186], [10.484, 0.054, 21.112], [3.555, 3.78, 24.715], [3.356, 1.453, 14.574], [7.054, 5.212, 23.187], [3.555, 10.462, 23.193], [7.061, 5.416, 20.959], [5.064, 3.352, 17.996], [3.88, 5.883, 20.676], [1.608, 10.226, 19.102], [2.445, 8.132, 18.232], [1.807, 9.341, 22.895], [8.806, 7.879, 24.284], [5.459, 0.338, 18.74], [3.554, 6.588, 24.659], [0.055, 1.338, 24.659], [5.302, 4.094, 22.893], [3.56, 9.71, 16.716], [7.055, 9.028, 24.712], [6.884, 8.723, 16.891], [10.432, 5.265, 21.05], [0.389, 8.547, 16.864], [1.543, 9.382, 14.652], [0.836, 4.82, 15.548], [4.689, 10.425, 12.306], [4.022, 3.614, 14.027], [5.97, 5.942, 18.656], [1.128, 0.707, 13.47], [7.53, 3.622, 12.582], [2.109, 6.329, 12.7], [5.933, 2.793, 16.362], [2.274, 3.721, 15.279], [2.955, 3.003, 12.176], [1.474, 6.458, 14.865], [5.0, 6.988, 13.644], [5.918, 0.988, 15.951], [3.889, 5.566, 13.368], [9.439, 4.163, 12.768], [4.411, 8.163, 14.992], [0.697, 8.506, 18.703], [9.15, 7.922, 14.558], [2.21, 1.991, 15.932], [3.606, 0.021, 20.908], [5.6, 4.055, 15.204], [4.676, 8.099, 19.193], [2.593, 4.287, 18.562], [3.66, 6.466, 16.874], [5.484, 7.343, 17.066], [3.607, 2.336, 20.01], [4.165, 7.856, 12.285], [4.515, 10.298, 14.866], [8.745, 0.448, 16.08], [9.401, 2.517, 16.126]]}, "structure_after_r2SCAN": {"cell_angstrom": [10.5, 10.5, 30.0], "elements": "O O O O O O O O O Si O O Si Si O Si Si Si O O O O O O O Si O O O O O Si O O O O O O O O O O Si Si Si O Si O O O Si O O O Si Si O O Si Si Si O Si O Si Si O O Si O Si Si O Hf O O Hf Hf Hf O O Hf Hf O O O O Hf O O O O Hf Hf Hf Hf Hf O O O O Hf Hf O O O Hf O Hf O O O Hf Hf O O Hf O O Hf O Hf O O O Hf Hf O O O O O O Hf O O O O O O O O O O Ga O In O Ga O In Ga O O O Ga O O In O Ga O Ga O O O O O In O O In O In", "tags": "011011101101010001010010001001110010000111001101111111010001000001001111211122121221111211221111112221122222122211212222221212211111221222121111111111111111111111111111111111", "positions_angstrom": [[2.528, 2.356, 7.823], [1.656, 7.302, 11.045], [9.154, 10.458, 10.769], [9.384, 2.866, 5.55], [0.988, 4.582, 11.948], [0.378, 2.264, 12.645], [10.022, 10.214, 13.24], [5.701, 1.542, 8.208], [4.236, 1.658, 10.331], [2.062, 8.309, 9.869], [9.777, 0.232, 5.82], [9.599, 7.944, 10.233], [1.121, 2.605, 8.597], [8.685, 10.288, 12.305], [4.651, 5.591, 5.281], [5.046, 5.304, 8.435], [5.757, 1.38, 6.596], [9.93, 9.453, 9.774], [10.267, 6.33, 7.636], [7.898, 8.879, 12.557], [6.161, 8.542, 7.938], [0.676, 4.146, 8.441], [6.857, 6.827, 13.938], [8.3, 8.687, 6.269], [2.06, 7.514, 8.421], [2.782, 2.344, 6.205], [2.432, 0.601, 12.07], [6.246, 7.569, 5.495], [6.214, 5.723, 7.403], [8.779, 6.401, 12.195], [1.02, 9.565, 9.809], [8.737, 6.658, 10.551], [2.756, 3.814, 5.517], [6.211, 10.37, 6.121], [6.798, 2.109, 10.489], [10.495, 1.789, 7.756], [9.468, 9.701, 8.275], [2.093, 6.323, 6.112], [4.251, 1.66, 5.982], [3.451, 9.108, 10.103], [1.26, 2.418, 10.185], [7.318, 6.852, 9.847], [6.706, 8.83, 6.441], [8.045, 3.649, 6.137], [4.54, 9.083, 11.29], [5.313, 2.243, 12.639], [3.29, 5.213, 6.099], [9.852, 4.098, 14.703], [7.712, 1.002, 12.72], [4.863, 6.651, 9.329], [3.889, 1.405, 11.923], [5.379, 3.973, 9.314], [5.934, 8.9, 10.482], [3.096, 1.632, 17.466], [1.117, 7.121, 7.15], [6.88, 2.266, 12.097], [1.428, 1.684, 5.556], [7.371, 4.934, 5.309], [9.78, 4.975, 8.402], [1.47, 3.001, 11.687], [6.162, 5.963, 5.798], [6.855, 2.518, 6.16], [9.676, 9.382, 6.704], [8.59, 4.231, 7.577], [10.389, 1.69, 6.124], [6.07, 7.762, 9.349], [3.717, 4.89, 7.629], [0.492, 8.458, 6.459], [8.198, 7.494, 13.367], [9.33, 5.276, 9.938], [5.484, 2.356, 9.568], [3.75, 2.775, 18.408], [3.766, 8.781, 24.526], [3.313, 6.048, 18.646], [7.778, 2.742, 17.15], [7.149, -0.164, 20.935], [2.018, 2.38, 24.095], [2.018, 7.629, 24.093], [0.601, 4.207, 18.982], [7.269, 6.34, 24.462], [6.814, 2.589, 20.095], [3.767, 4.965, 22.995], [5.518, 7.628, 24.094], [1.308, 6.091, 18.65], [8.696, -0.176, 18.6], [0.786, 1.115, 15.234], [9.058, 4.793, 18.849], [0.271, 10.216, 22.995], [0.942, 2.414, 19.7], [0.39, 3.691, 16.992], [0.265, 3.531, 24.519], [5.516, 9.096, 22.706], [1.86, 0.88, 20.401], [5.645, 1.075, 20.41], [7.187, 3.962, 18.809], [7.303, -0.133, 17.199], [2.585, 7.94, 15.903], [7.647, 7.773, 20.42], [0.268, 6.342, 24.462], [3.769, 1.091, 24.468], [2.018, 3.845, 22.704], [5.871, 6.706, 20.387], [3.842, 9.597, 18.575], [9.02, 9.1, 22.702], [2.02, 1.118, 22.514], [9.021, 6.37, 22.508], [9.018, 2.378, 24.088], [0.268, 8.783, 24.52], [8.892, 9.532, 20.32], [7.265, 3.529, 24.515], [5.514, 1.117, 22.508], [7.269, 1.09, 24.459], [9.091, 6.201, 20.392], [10.262, 9.397, 15.228], [5.518, 6.368, 22.51], [10.056, 7.898, 19.686], [5.516, 2.379, 24.089], [9.017, 3.848, 22.7], [9.023, 1.12, 22.506], [0.267, 4.964, 22.993], [2.02, 6.367, 22.51], [7.268, 10.213, 22.993], [10.694, -0.172, 20.922], [3.768, 3.532, 24.521], [3.558, 1.4, 14.469], [7.267, 4.965, 22.993], [3.768, 10.214, 22.999], [7.261, 5.188, 20.76], [5.258, 3.15, 17.885], [4.098, 5.687, 20.455], [1.82, 9.994, 18.937], [2.672, 7.93, 18.059], [2.021, 9.093, 22.702], [9.019, 7.632, 24.09], [5.667, 0.15, 18.551], [3.767, 6.34, 24.465], [0.268, 1.09, 24.465], [5.515, 3.846, 22.699], [3.685, 9.615, 16.564], [7.268, 8.781, 24.519], [7.068, 8.548, 16.688], [10.657, 5.051, 20.861], [0.591, 8.408, 16.737], [1.688, 9.236, 14.491], [0.967, 4.691, 15.444], [4.734, 10.38, 12.287], [4.176, 3.585, 14.001], [6.216, 5.732, 18.459], [1.198, 0.614, 13.374], [7.607, 3.63, 12.495], [2.212, 6.279, 12.642], [6.109, 2.637, 16.238], [2.423, 3.618, 15.202], [3.032, 2.962, 12.169], [1.606, 6.331, 14.769], [5.11, 6.916, 13.514], [6.113, 0.847, 15.788], [4.016, 5.488, 13.244], [9.523, 4.125, 12.694], [4.524, 8.084, 14.842], [0.918, 8.271, 18.561], [9.293, 7.806, 14.49], [2.376, 1.872, 15.82], [3.828, -0.217, 20.7], [5.789, 3.976, 15.152], [4.921, 7.88, 18.975], [2.798, 4.085, 18.429], [3.885, 6.297, 16.661], [5.759, 7.074, 16.847], [3.815, 2.133, 19.892], [4.24, 7.79, 12.182], [4.664, 10.206, 14.737], [8.916, 0.306, 15.922], [9.561, 2.368, 15.978]]}, "run_times": ["melt and quench of 2 cells with the learned potential PET-MAD, 64 runs (174 atoms): 2,272 to 5,808 s each on 4 vCPUs (AMD EPYC, Intel Xeon).", "r²SCAN relaxation, 127 runs (174 atoms): 98 to 1,355 s each on 16 vCPUs (AMD EPYC, Intel Xeon).", "HSE06 single point, 4 runs (174 atoms): 565 to 763 s each on 16 vCPUs (AMD EPYC)."]}